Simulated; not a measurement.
{"formula": "WB2", "space_group": "P6_3/mmc", "property": "the elastic constants, and the bulk, shear and Young's moduli", "method": {"name": "small strains, starting from the crystal as relaxed in LAK", "program": "VASP 6.6.1", "run_in": "LAK", "as_run": ["VASP strained the relaxed crystal, in LAK."], "in_general": "The cell is strained slightly along each independent direction, its atoms are relaxed, and the elastic constants are read from the stresses, in the ground state's own method and magnetic order. The moduli are Hill's means for a dense polycrystal at 0 K. They say how a perfect crystal gives at first, and nothing of when it yields or breaks. Our DFT code, VASP or ABINIT gives the forces and stresses, and our own scripts fit the constants to them. Outside our DFT code they also relax the atoms, and they correct VASP's stress for its cutoff.", "caveats": ["This compound was long called W₂B₅, but is now known to be W₂B₄."]}, "notes": ["VASP strained the relaxed crystal, in LAK."], "structure": {"cell": {"a": 3.019, "c": 14.085}, "sites": [["W", "4f", "1/3", "2/3", 0.6347], ["B", "2b", 0, 0, 0.25], ["B", "2c", "1/3", "2/3", 0.25], ["B", "4f", "1/3", "2/3", 0.0228]], "relaxed_in": "LAK", "starting_structure": "a calculated one from the Materials Project"}, "values": {"bulk_modulus_in_GPa": 328, "shear_modulus_in_GPa": 231, "Young's_modulus_in_GPa": 561}, "notes_on_the_results": {"notes": ["Elastic constants in GPa (atoms relaxed under strains of about 2%, x along a and y in the plane of a and b): C₁₁ = 617, C₁₂ = 141, C₁₃ = 191, C₃₃ = 685, C₄₄ = 226.", "A polycrystal, by Hill's mean: bulk modulus 328 GPa, shear modulus 231 GPa, Young's modulus 561 GPa, Poisson's ratio 0.22."]}, "run_times": {"this_calculation": ["The learned potential PET-OMat, finite-difference Hessian to precondition DFT's relaxation, 4 runs (12 atoms): 9 to 10 s each on 4 vCPUs (AMD EPYC), summing to 39 s.", "VASP, LAK relaxation in a fixed cell for the elastic constants, 2 runs (12 atoms, 1,444 k-points, 3 steps): 2.6 to 4.8 min each on 16 vCPUs (AMD EPYC).", "VASP, LAK relaxation in a fixed cell for the elastic constants, 2 runs (12 atoms, 1,444 k-points, 3 steps): 9.2 to 9.9 min each on 32 vCPUs.", "Together these used 12 vCPU-hours."]}}